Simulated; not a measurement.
{"formula": "MnSb3", "space_group": "Pnma", "property": "Mössbauer parameters", "of": {"nucleus": "121Sb"}, "method": {"name": "r²SCAN", "program": "dft", "known_error": "In our tests its isomer shifts missed 16 measured ones by 0.5 mm/s on average, and its quadrupole couplings missed 83 measured ones of various elements, three of them Sb's, by 10% in the median."}, "notes": ["The parameters are for atoms at rest. Velocities are for the γ ray of 37.13 keV. The coupling is eQVzz, for the ground level's tabulated quadrupole moment Q of −543 mb (Stone, IAEA, INDC(NDS)-0833, 2021). A site's number counts its element's sites in the structure's order.", "The hyperfine field rests on the calculated magnetic order, leaves out its orbital and dipolar parts, and isn't given as a value. At Sb in Pd₂MnSb it was 15% too large (Phys. Rev. C 13, OSTI 7362589).", "The isomer shift is against InSb, from the density at the nucleus by a straight line that is fitted to the measured shifts of 16 sites. In our tests that line put InSb itself at +0.47 mm/s, and not at zero. How well it ranks similar crystals hasn't been tested.", "Spin–orbit coupling is left out, which can move the gradients at and beside Sb. In our tests it moved some heavy elements' by next to nothing, and Bi's in Bi₂Se₃ by over half.", "The gradients are those of the magnetic state, whose order, uneven filling of the orbitals or slight distortion can give a site a gradient or an asymmetry that the structure's symmetry forbids.", "The remaining notes are on the crystal's structure and ground state.", "r²SCAN can give a metal moments that are too large, or that the real one lacks, and can choose the wrong order."], "caution": "The crystal's structure or ground state is in some doubt; see the notes after the results.", "structure": {"cell": {"a": 18.327, "b": 4.245, "c": 5.692}, "sites": [["Mn", "4c", 0.1622, 0.25, 0.1799], ["Sb", "4c", 0.0188, 0.25, 0.3371], ["Sb", "4c", 0.2967, 0.25, 0.9666], ["Sb", "4c", 0.3797, 0.25, 0.3968]], "relaxed_in": "r²SCAN", "starting_structure": "a guess, made by putting other elements into a known structure and scaling its cell"}, "values": {"sites": {"Sb1": {"isomer_shift_mm_per_s": -1.84, "quadrupole_coupling_mm_per_s": 6.28, "Vzz_1e21_V_per_m2": -14.3, "asymmetry": 0.22, "Vzz_axis": "towards a neighbouring Mn", "contact_hyperfine_field_T": null}, "Sb2": {"isomer_shift_mm_per_s": -1.02, "quadrupole_coupling_mm_per_s": -10.2, "Vzz_1e21_V_per_m2": 23.3, "asymmetry": 0.26, "Vzz_axis": "towards a neighbouring Sb", "contact_hyperfine_field_T": null}, "Sb3": {"isomer_shift_mm_per_s": -1.34, "quadrupole_coupling_mm_per_s": 12.73, "Vzz_1e21_V_per_m2": -29.0, "asymmetry": 0.64, "Vzz_axis": "along b", "contact_hyperfine_field_T": null}}, "mean_isomer_shift_mm_per_s": -1.4}, "ground_state": {"method": "r²SCAN", "program": "dft", "energy_above_hull_meV_per_atom": 79, "magnetic_order": "ferromagnetic"}, "notes_on_the_results": {"notes": ["At Sb1 the calculation gives a contact hyperfine field of +45.3 T, counted as positive along the crystal's net spin moment.", "At Sb2 the calculation gives a contact hyperfine field of +41.2 T, counted as positive along the crystal's net spin moment.", "At Sb3 the calculation gives a contact hyperfine field of +33.0 T, counted as positive along the crystal's net spin moment.", "By Löwdin's projections, Sb1's valence shell holds 1.75 s and 3.27 p electrons, of which the p orbital along the axis of Vzz holds 1.20 electrons, and the two across it 1.03 each on average; Sb2's valence shell holds 1.79 s and 3.62 p electrons, of which the p orbital along the axis of Vzz holds 1.00 electrons, and the two across it 1.31 each on average; Sb3's valence shell holds 1.76 s and 3.45 p electrons, of which the p orbital along the axis of Vzz holds 1.39 electrons, and the two across it 1.03 each on average. These counts move charge from anions to cations, so they compare only between sites with like neighbours, and to about 0.03 electron. In our tests such counts followed large changes of a gradient, but not always those of about 10%. In a few test crystals an s electron was worth about −19 mm/s of shift, and a p electron +1.", "The remaining notes are on the crystal's structure and ground state.", "The crystal's relaxation moved far from the starting structure.", "Another structure of this formula, one built by analogy with a form of FeSb₃, in space group Im-3, lies 24 meV per atom below the crystal."]}, "run_times": {"this_property": ["r²SCAN single point with electric field gradients, 2 runs (16 atoms, spin-polarised): 62 s (468 k-points) and 96 s (192 k-points) on 16 vCPUs.", "r²SCAN single point (16 atoms, 256 k-points, spin-polarised): 2.9 min on 16 vCPUs (Intel Xeon).", "Together these used 88 vCPU-minutes."]}}